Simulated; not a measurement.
{"formula": "KAuC2", "space_group": "P4/mmm", "property": "orbital make-up of the electronic states", "method": {"name": "r²SCAN, with Löwdin's projections of the states", "program": "our DFT code", "known_error": "In our tests on 61 crystals, our DFT code and VASP agreed within 0.05 eV on a centre and 1 point on a share nine times in ten, but another choice of orbitals often changes a share by 10 to 60% of itself, and typically moves a centre by 0.1 eV, or by 0.3 for an early metal's d and 0.7 for a metal's p."}, "notes": ["Our DFT code projects the states on free atoms' orbitals, made orthogonal by Löwdin's method, and our own script averages over energy, so counts and shares are approximate.", "A shell's centre is the mean energy of the middle 80% of its filled states, over all its element's atoms, and its marks are the means around their 10% and 90% points. Its count includes its share of the bonds, so a formally empty shell has one too.", "Energies are from the valence-band top, and states are counted down to −12 eV, or −17 for K 3p and C 2p. A shell may have gaps between its marks, so its centre is a mean and needn't be a level. Weight in a distant band can pull a mark far out, and the centre too.", "The shares of the highest filled and the lowest empty state are means over any states that are degenerate with them. Those within 0.3 eV can differ, since a flatter band nearby can outweigh that state.", "These states are calculated without spin–orbit coupling, which would split Au 5d.", "The remaining notes are on the crystal's structure and ground state.", "In an intermetallic compound, boride, carbide or silicide of a transition metal, the gap in r²SCAN can be too wide as well as too narrow.", "With spin–orbit coupling a gap in r²SCAN is usually too narrow, so it needn't be nearer the real one than the gap without."], "caution": "Some of these results are doubtful; see the notes after them.", "values": {"filled_shells": {"K 3p": {"electrons_per_atom": 6.0, "centre_eV": -12.71, "lower_mark_eV": -13.0, "upper_mark_eV": -12.5}, "Au 5d": {"electrons_per_atom": 9.5, "centre_eV": -2.81, "lower_mark_eV": -5.0, "upper_mark_eV": -1.3}, "C 2p": {"electrons_per_atom": 3.3, "centre_eV": -2.97, "lower_mark_eV": -9.2, "upper_mark_eV": -0.6}}, "shares_within_0.3_eV_of_the_valence_band_top_percent": {"C 2p": 65, "Au 5d": 34, "the rest": 1}, "shares_within_0.3_eV_of_the_conduction_band_bottom_percent": {"C 2p": 51, "Au 5d": 1, "the rest": 49}, "shares_of_the_highest_filled_state_percent": {"C 2p": 66, "Au 5d": 33, "the rest": 1}, "shares_of_the_lowest_empty_state_percent": {"C 2p": 51, "the rest": 49}}, "structure": {"cell": {"a": 4.251, "c": 5.193}, "sites": [["K", "1a", 0, 0, 0], ["Au", "1d", 0.5, 0.5, 0.5], ["C", "2h", 0.5, 0.5, 0.1193]], "relaxed_in": "r²SCAN", "starting_structure": "a calculated one from the Materials Project"}, "ground_state": {"method": "r²SCAN", "program": "our DFT code", "energy_above_hull_meV_per_atom": 310, "magnetic_order": "none"}, "notes_on_the_results": {"notes": ["The highest energy at which K 3p holds most of the states is −12.29 eV, and the next band begins 3.85 eV above that.", "The rest of the states lies in shells that aren't named, such as most elements' outer s, or in no orbital, as between the atoms. At the conduction-band bottom it is so large that the named shells are a poor description. Most metals' empty p shells aren't projected on, so their neighbours' counts and shares take in part of that weight."]}, "run_times": {"this_property": ["Our DFT code, r²SCAN single point with density of states (4 atoms, 180 k-points, 1,859-point k-mesh for the density of states): 10 s on 4 vCPUs (AMD EPYC)."]}}